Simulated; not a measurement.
{"property": "binding of a point defect to a dislocation", "host": "CdTe", "host_structure": "zinc-blende", "dislocation": "30° Shockley partial", "burgers_vector": "1/6⟨112⟩, 2.68 Å long", "line": "⟨110⟩", "glide_plane": "{111}", "core": "Cd core", "form": "glide set, unreconstructed", "defect": "Se in place of Te", "series": ["Substitutes for Te, and its vacancy, at the 30° Shockley partial (Cd core) in CdTe, by defect", "Se in place of Te at the dislocations of CdTe, by dislocation"], "definition": "The defect's energy in the perfect crystal less that at its best place found at the core, each over the same cell without it, so that a positive value means attraction. The defect is defined by the atoms added and removed, and may take any shape. The main value has the Fermi level at the middle of each method's own gap, and on each side the charge that HSE06 makes stable there, among those found. The cores' own bands keep their filling.", "cell": "A periodic cell of 576 atoms, 18.5 Å long along the line, has two straight dislocations of opposite sign, joined by a ribbon of intrinsic stacking fault. Each lies 22 Å from the nearest other, and the cell was strained to cancel its mean stress, except along the line. The two cores are chemically unlike, and can carry opposite charges, which shifts each one's electrostatic potential. One dislocation takes the defect.", "method": "Plane-wave PAW DFT in our DFT code, at 0 K, with no vibrations or spin–orbit coupling. Every run has a cutoff of 330 eV (the middle of its fade, and below the program's default for many elements), with our DFT code's larger frozen core for Cd and Te, and Gaussian smearing of 0.01 eV. r²SCAN relaxed the structures, at its own lattice. The values in HSE06 and a dielectric-dependent r²SCAN hybrid (13.3% exact exchange, which is 1/ε∞ in r²SCAN) are single points on those. Each supercell's energy follows our DFT code's search for lower electronic states, magnetic ones included. The reference is a perfect supercell of 576 atoms with the same length along the line. Forces are under 0.02 eV/Å, at the k-point (¼, ¼, ¼). Charged cells have Kumagai and Oba's correction, with r²SCAN's static permittivity (a mean of 10.7), and the two cells are aligned by the potential at the atoms farthest from the cores. A charge counts only where our own test finds its carriers bound to the defect, and not spread through the cell or along a core. A carrier that only a hybrid's own relaxation would trap is missed.", "search": "At the core the learned potential PET-MAD made 57 relaxations, from unlike sites and from random leaps. At each charge of the main search another learned potential relaxed 35 starts. DFT relaxed 9 structures: the lowest of those and some sites picked for their strain or bonding, and at other charges its own lowest and some with a bond opened. The perfect crystal was searched likewise, with 3 in DFT.", "known_errors": "This kind of calculation missed its small check against measurements. In Si, r²SCAN binds neutral O 44% and neutral B 90% more strongly than measured, and neutral Au 53% more weakly, though measurements average over sites. A weaker check of sites, mostly against images of nitride alloys, passed with 9 of 10: in eight cases in GaN, AlN and diamond (four from one experiment) r²SCAN puts the solute on the observed side of the core, as its size alone would, and in GaN it picks the dislocation that gathers more Al, but not the one that gathers more Mg. Binding energies in other hosts, and the charge levels, are unchecked. In 15 repeats, a cell with 1.8 times the atoms changed r²SCAN's binding by 0.025 eV (3%) on average, and by up to 0.08 eV (20%) for a charged dopant in GaAs. In 5, a longer line changed it by 0.016 eV (1%) on average. In 29 random cases, two searches from different seeds, one twice as wide and neither with exchanges of atoms, gave main values within 0.05 eV in 25. For a vacancy and an interstitial in SiC they differed by 0.6 and 0.7 eV (19 and 66%). In 6 cases the energy at some charge differed by over 0.1 eV, so the other charges and the levels are less sure. On 67 bindings in 14 semiconductors, r²SCAN in VASP differed by 0.024 eV (2%) on average, and at most by 0.18 eV (43%), for Cu in InP. That leaves out five in which VASP ended in another spin state, and those in which it gave no value. In 58 tests of r²SCAN, PBEsol and RPBE on small cells, these settings gave forces within 0.5% of those at 600 eV with the default cores.", "charge": {"at_the_core": 0, "in_the_perfect_crystal": 0}, "binding_energy_eV": {"r²SCAN": 0.08, "HSE06": 0.08, "dielectric-dependent r²SCAN hybrid": 0.09}, "by_charge": {"+2": {"r²SCAN at the core": "leaves holes in a band", "r²SCAN in the perfect crystal": "leaves holes in a band"}, "0": {"r²SCAN at the core": "4 Cd at 2.60–2.72 Å, 0.0 μB", "r²SCAN in the perfect crystal": "4 Cd at 2.69 Å, 0.0 μB", "binding_eV": {"r²SCAN": 0.08, "HSE06": 0.08}}, "−2": {"r²SCAN at the core": "leaves electrons in a band", "r²SCAN in the perfect crystal": "leaves electrons in a band"}}, "charge_levels": {"about": "Transitions between the charges that count, in eV above the perfect crystal's valence edge, so with no shallow, hydrogen-like ones. HSE06 has only the charges that r²SCAN makes stable, or nearly so, in or near its gap, at the core or in the crystal. The core's are given only within the window in which the clean core stays neutral, as judged by the clean array's bands and by opening or forming a bond to trap two carriers, with like trials of one.", "r²SCAN": {"crystal's_gap": 1.17, "in_the_perfect_crystal": "none found", "window": [0.36, 1.12], "at_the_core": "none found", "binding_eV_with_the_Fermi_level_at_the_window's_ends": [0.08, 0.08]}, "HSE06": {"crystal's_gap": 1.52, "in_the_perfect_crystal": "none found", "window": [0.38, 1.46], "at_the_core": "none found", "binding_eV_with_the_Fermi_level_at_the_window's_ends": [0.08, 0.08]}}, "by_place": {"about": "r²SCAN's binding at each unlike place that it relaxed, with the charge 0 there and in the perfect crystal.", "columns": ["x from the core's middle (Å)", "y", "the clean site's volume (% over the crystal's)", "nearest atoms", "binding (eV)"], "rows": [[0.0, 2.9, -1.3, "4 Cd at 2.60–2.72 Å", 0.08], [-3.9, 2.7, -0.5, "4 Cd at 2.65–2.72 Å", 0.03], [4.0, 2.7, 0.2, "4 Cd at 2.67–2.71 Å", 0.02], [-10.7, 10.2, 0.0, "4 Cd at 2.69–2.70 Å", 0.0, "between the dislocations"], [2.4, -1.1, 3.3, "4 Cd at 2.60–2.77 Å", -0.04]]}, "structures_in_r²SCAN": {"about": "Of the main states. Atoms are given in Å from the guest, with z along the line, and at the core y normal to {111}. The crystal's nearest neighbours are 2.84 Å apart. A Löwdin charge depends on its basis, and suits only a comparison of the two places.", "clean_core": {"period_ang": 4.64, "in_9.27_ang_of_line": {"rings_of_3_4_5_or_7_atoms": {}, "atoms_without_their_four_usual_neighbours": {"Cd bonded to 3 Te": 2}}, "shortest_and_longest_bonds_ang": {"Cd–Te": [2.75, 2.91]}, "least_and_greatest_bond_angle_deg": [93, 125]}, "at_the_core": {"ang_from_the_core's_middle": 2.9, "side": "the extra half-plane's (compressed)", "clean_site's_Voronoi_volume_percent_over_the_crystal's": -1.3, "clean_site's_neighbours": {"Cd": 4}, "nearest_atoms": "4 Cd at 2.60–2.72 Å", "ang_off_its_site": 0.02, "host_atoms_that_moved_over_0.3_bonds": 0, "Lowdin_charge_e": -1.08, "moment_added_to_the_cell_muB": 0.0, "atoms": ["Se 0.00 0.00 0.00", "Cd -0.01 -2.59 -0.04", "Cd -1.32 0.87 -2.18", "Cd 2.57 0.82 -0.28", "Cd -1.32 0.85 2.22", "Te 3.88 -0.21 1.99", "Te -3.91 -0.20 -2.04", "Te 2.66 3.62 -0.21", "Te -1.33 3.65 2.29", "Te -1.33 3.66 -2.31", "Te 0.00 -0.02 -4.58", "Te -0.01 -0.03 4.60", "Te -2.32 -3.97 0.59", "Te 2.29 -3.98 -0.71", "Te -3.92 -0.20 2.56", "Te 3.90 -0.20 -2.60", "Cd 3.72 -3.02 1.62", "Cd -3.75 -3.01 -1.74"]}, "in_the_perfect_crystal": {"nearest_atoms": "4 Cd at 2.69 Å", "ang_off_its_site": 0.0, "host_atoms_that_moved_over_0.3_bonds": 0, "Lowdin_charge_e": -1.08, "moment_added_to_the_cell_muB": 0.0, "relaxation_volume_from_the_cell's_pressure_ang3": -14.0, "atoms": ["Se 0.00 0.00 0.00", "Cd 0.00 -2.69 0.00", "Cd 2.54 0.90 0.00", "Cd -1.27 0.89 2.20", "Cd -1.27 0.89 -2.20", "Te -1.32 3.74 2.30", "Te -1.32 3.74 -2.30", "Te 2.65 3.74 0.00", "Te -3.97 0.00 2.30", "Te -3.97 0.00 -2.30", "Te 3.97 0.00 2.29", "Te 3.97 0.00 -2.29", "Te 1.32 -3.75 2.29", "Te -2.65 -3.75 0.00", "Te 1.32 -3.75 -2.29", "Te 0.00 0.00 4.60", "Te 0.00 0.00 -4.60"]}}, "run_times": ["r²SCAN relaxation of the host alone in the dipole's cell, with a search for lower electronic states, in our DFT code (576 atoms): 81 s on one H200.", "a search of a defect's sites and shapes, with the learned potential PET-MAD, 2 runs (576 atoms): 108 to 126 s each on 16 vCPUs (Intel Xeon).", "r²SCAN relaxation of the defect in the dipole's cell, with a search for lower electronic states, in our DFT code, 9 runs (576 atoms): 72 to 496 s each on one H100.", "relaxations with a learned potential, and not DFT, 6 runs (576 atoms): 4 to 7 s each on one shared H100.", "HSE06 single point of the defect in the dipole's cell, with a search for lower electronic states, in our DFT code (576 atoms): 202 s on one H100.", "HSE06 single point of the host alone in the dipole's cell, with a search for lower electronic states, in our DFT code (576 atoms): 143 s on one H200.", "r²SCAN relaxation of carriers that the clean core traps, in the dipole's cell, with a search for lower electronic states, in our DFT code, 2 runs (576 atoms): 77 to 381 s each on one H200.", "r²SCAN relaxation of carriers that the clean core traps, in the dipole's cell, with a search for lower electronic states, in our DFT code, 4 runs (576 atoms): 81 to 231 s each on one H100.", "dielectric-dependent r²SCAN hybrid single point of the defect in the dipole's cell, with a search for lower electronic states, in our DFT code (576 atoms): 284 s on one H100.", "dielectric-dependent r²SCAN hybrid single point of the host alone in the dipole's cell, with a search for lower electronic states, in our DFT code (576 atoms): 204 s on one H200.", "r²SCAN relaxation of the host alone in the perfect supercell, with a search for lower electronic states, in our DFT code (576 atoms): 61 s on one H100.", "r²SCAN relaxation of the defect in the perfect supercell, with a search for lower electronic states, in our DFT code, 3 runs (576 atoms): 75 to 100 s each on one H100.", "HSE06 single point of the defect in the perfect supercell, with a search for lower electronic states, in our DFT code (576 atoms): 206 s on one H100.", "HSE06 single point of the host alone in the perfect supercell, with a search for lower electronic states, in our DFT code (576 atoms): 135 s on one H200.", "dielectric-dependent r²SCAN hybrid single point of the defect in the perfect supercell, with a search for lower electronic states, in our DFT code (576 atoms): 258 s on one H100.", "dielectric-dependent r²SCAN hybrid single point of the host alone in the perfect supercell, with a search for lower electronic states, in our DFT code (576 atoms): 201 s on one H200."]}